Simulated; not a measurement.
{"formula": "Co(BF4)F", "space_group": "C2/c", "property": "surface energy and band edges", "of": {"face": "(1 0 0)", "termination": "F, with F at 0.46 Å and CoBF at 1.00 Å beneath it as cut"}, "method": {"name": "r²SCAN+U (U = 2.3 eV on Co) on a slab, with HSE06 for the band edges that are marked so", "program": "dft", "known_error": "Magnets with a gap are untested, and on ten faces of other crystals ionisation energies were on average 0.8 eV too low in r²SCAN and 0.4 eV off in HSE06, and up to 1.7 and 1.1 too low. No slab in those tests had a U."}, "notes": ["The slab was started in the crystal's magnetic order, and no other was tried at the face.", "The band edges are the crystal's own, and leave out the face's states in the gap.", "The moments are sizes, for each element's outermost atoms, however deep those lie. Each is within a sphere whose radius is about 0.4 of its atom's shortest bond, so a change in that bond at the face changes the value by that alone.", "The cut breaks 6.8 Co–F (2.13 Å) bonds per nm², for the two new faces together.", "In the slab's middle, the orbitals that have a U started from the crystal's own filling. Near its faces they went on from a thinner slab's, which had started from that too. The free atoms were slightly shaken. The outer ions' other fillings weren't searched, and one may lie lower.", "The slab is bare and stoichiometric. A learned potential (PET-OMat) chose its cut and starting positions, from which r²SCAN+U relaxed it, with its middle held. A reconstruction may have been missed.", "The remaining notes are on the crystal's structure and ground state.", "In our tests on five chlorides and bromides, the gap in r²SCAN with a U was up to 1.5 eV too narrow. We have tested no fluoride, whose gap may be several eV too narrow.", "r²SCAN+U can choose the wrong magnetic order, or give one to a crystal that really has none."], "caution": "Some of these results are doubtful; see the notes after them.", "structure": {"cell": {"a": 6.788, "b": 8.25, "c": 7.151, "beta": 116.93}, "sites": [["Co", "4a", 0, 0, 0], ["B", "4e", 0, 0.3279, 0.25], ["F", "4e", 0, 0.9159, 0.25], ["F", "8f", 0.0903, 0.2302, 0.1478], ["F", "8f", 0.1658, 0.4259, 0.3982]], "relaxed_in": "r²SCAN+U (U = 2.3 eV on Co)", "starting_structure": "a guess, made by putting other elements into another crystal's structure, and relaxing or resizing it with learned potentials", "slab": {"atoms": 84, "thickness_A": 18.2, "surface_cell": {"a": 7.15, "b": 8.25, "gamma": 90.0}}}, "values": {"surface_energy_J_per_m2": 0.28, "ionisation_energy_eV": 7.8, "electron_affinity_eV": 4.08, "ionisation_energy_hse06_eV": 8.42, "electron_affinity_hse06_eV": 3.4, "gap_at_face_eV": 3.47, "empty_surface_states_below_conduction_bottom_eV": 0.25, "tensile_surface_stress_averaged_over_directions_N_per_m": 0.3, "outer_atoms_move_out_from_slab_middle_A": {"F": 0.01}, "moment_within_spheres_of_topmost_atoms_μB": {"Co": 2.57}, "their_moment_within_spheres_in_the_crystal_μB": {"Co": 2.58}}, "ground_state": {"method": "r²SCAN+U", "program": "dft", "energy_above_hull_meV_per_atom": 0, "magnetic_order": "antiferromagnetic"}, "notes_on_the_results": {"notes": ["In HSE06 the crystal and the slab may have their open shells in different states, so its band edges are less sure."]}, "run_times": {"this_property": ["The learned potential PET-OMat, first guess at the structure, which DFT may not use (28 atoms): 13 s on 4 vCPUs (AMD EPYC).", "The learned potential PET-OMat, screening and relaxations of candidate slabs, 4 runs: from 92 s (at most 96 atoms, 1 face) to 13 min (at most 200 atoms, 7 faces) on 16 vCPUs (AMD EPYC), summing to 23 min.", "r²SCAN+U relaxation in a fixed cell, 9 runs (spin-polarised): from 44 s (28 atoms, 30 k-points, 5 steps) to 9.9 min (140 atoms, 6 k-points, cell with vacuum, 7 steps) on 16 vCPUs (AMD EPYC), summing to 35 min.", "r²SCAN+U single point, 12 runs (spin-polarised): from 10 s (28 atoms, 36 k-points) to 2.4 min (140 atoms, 6 k-points, cell with vacuum) on 16 vCPUs (AMD EPYC), summing to 9.6 min.", "r²SCAN+U single point with band energies, 4 runs (spin-polarised): from 8 s (28 atoms, 3×3×3 k-mesh, bands at 1 k-point) to 6.2 min (140 atoms, 6 k-points, bands at 17 k-points, cell with vacuum) on 16 vCPUs (AMD EPYC), summing to 11 min.", "r²SCAN+U single point with band energies (28 atoms, 20 k-points, bands at 1 k-point, spin-polarised): 16 s on 4 vCPUs (AMD EPYC).", "HSE06 single point with band energies (28 atoms, 20 k-points, bands at 3 k-points, spin-polarised): 52 s on 16 vCPUs (AMD EPYC).", "HSE06 single point (84 atoms, 4 k-points, spin-polarised, cell with vacuum): 4.9 h on 32 vCPUs (AMD EPYC).", "HSE06 single point, 2 runs (56 atoms, 4 k-points, spin-polarised, cell with vacuum): 91 min to 1.8 h each on 16 vCPUs (AMD EPYC).", "Together these used 232 vCPU-hours.", "These runs were for 3 cuts of its faces together."]}}